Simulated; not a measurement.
{"formula": "SbBO3", "space_group": "Cc", "property": "Raman spectrum", "method": {"name": "harmonic modes at Γ, from force constants by displacements in r²SCAN+rVV10, and Born charges and Raman tensors by perturbation theory in r²SCAN, with Placzek's formula for a powder's areas at 532 nm and 300 K, off resonance", "program": "The DFT code, with our own scripts for the modes, their symmetries and their areas", "known_error": "In our tests on 40 insulators, half of 110 measured Raman lines were met within 1.4%, and nine in ten within 7%; the line of largest area was the one that is measured strongest in 8 of 10 crystals (whose spectra we took from memory), and no efficiency was set against a measured one."}, "notes": ["Strongest means of largest area. Widths aren't calculated, and a narrow line may stand taller.", "Only a few kinds of bond are examined in naming a mode's motion, so it may also stretch others.", "Stability away from Γ wasn't calculated.", "The values leave out spin–orbit coupling.", "The remaining notes are on the crystal's structure and ground state.", "The gap in r²SCAN+rVV10 is typically 20 to 30% too narrow, by our tests."], "structure": {"cell": {"a": 4.904, "b": 8.783, "c": 6.389, "beta": 96.12}, "sites": [["Sb", "4a", 0, 0.1587, 0], ["B", "4a", 0.0065, 0.473, 0.8324], ["O", "4a", 0.0665, 0.3219, 0.7949], ["O", "4a", 0.1972, 0.4188, 0.2935], ["O", "4a", 0.2555, 0.0073, 0.894]], "relaxed_in": "r²SCAN+rVV10", "starting_structure": "a calculated one from the Alexandria database"}, "values": {"lines_allowed_by_symmetry": 27, "strongest_line_cm-1": 354, "strongest_line_percent_of_area": 32, "strongest_line_efficiency_1e-9_per_cm_per_sr": 170, "total_efficiency_1e-9_per_cm_per_sr": 520, "lines": [{"frequency_cm-1": 71, "symmetry": "A′", "area_percent_of_strongest": 8, "kinetic_energy_and_motion": "Sb 61%, O 32%"}, {"frequency_cm-1": 82, "symmetry": "A″", "area_percent_of_strongest": 1, "kinetic_energy_and_motion": "Sb 59%, O 34%"}, {"frequency_cm-1": 103, "symmetry": "A″", "area_percent_of_strongest": 2, "kinetic_energy_and_motion": "O 59%, Sb 38%"}, {"frequency_cm-1": 122, "symmetry": "A′", "area_percent_of_strongest": 23, "kinetic_energy_and_motion": "O 88%; turns BO₃ groups"}, {"frequency_cm-1": 133, "symmetry": "A″", "area_percent_of_strongest": "<1", "kinetic_energy_and_motion": "O 55%, Sb 41%"}, {"frequency_cm-1": 155, "symmetry": "A″", "area_percent_of_strongest": 2, "kinetic_energy_and_motion": "O 74%, Sb 23%"}, {"frequency_cm-1": 156, "symmetry": "A′", "area_percent_of_strongest": 4, "kinetic_energy_and_motion": "O 77%, Sb 18%"}, {"frequency_cm-1": 167, "symmetry": "A′", "area_percent_of_strongest": 10, "kinetic_energy_and_motion": "O 86%; turns BO₃ groups"}, {"frequency_cm-1": 202, "symmetry": "A″", "area_percent_of_strongest": 2, "kinetic_energy_and_motion": "O 84%; turns BO₃ groups"}, {"frequency_cm-1": 315, "symmetry": "A″", "area_percent_of_strongest": 29, "kinetic_energy_and_motion": "O 74%, Sb 22%"}, {"frequency_cm-1": 316, "symmetry": "A′", "area_percent_of_strongest": 40, "kinetic_energy_and_motion": "O 72%, Sb 22%"}, {"frequency_cm-1": 354, "symmetry": "A′", "area_percent_of_strongest": 100, "kinetic_energy_and_motion": "O 61%, Sb 22%, B 17%"}, {"frequency_cm-1": 414, "symmetry": "A″", "area_percent_of_strongest": 8, "kinetic_energy_and_motion": "O 78%"}, {"frequency_cm-1": 425, "symmetry": "A′", "area_percent_of_strongest": 6, "kinetic_energy_and_motion": "O 87%"}, {"frequency_cm-1": 429, "symmetry": "A″", "area_percent_of_strongest": 5, "kinetic_energy_and_motion": "O 65%, B 18%, Sb 17%"}, {"frequency_cm-1": 570, "symmetry": "A′", "area_percent_of_strongest": 14, "kinetic_energy_and_motion": "O 84%; bends BO₃ groups"}, {"frequency_cm-1": 583, "symmetry": "A″", "area_percent_of_strongest": 4, "kinetic_energy_and_motion": "O 84%; bends BO₃ groups"}, {"frequency_cm-1": 625, "symmetry": "A″", "area_percent_of_strongest": 11, "kinetic_energy_and_motion": "O 77%, B 21%; bends BO₃ groups"}, {"frequency_cm-1": 638, "symmetry": "A′", "area_percent_of_strongest": 3, "kinetic_energy_and_motion": "O 74%, B 23%; bends BO₃ groups"}, {"frequency_cm-1": 678, "symmetry": "A′", "area_percent_of_strongest": 10, "kinetic_energy_and_motion": "B 65%, O 35%; bends BO₃ groups"}, {"frequency_cm-1": 738, "symmetry": "A″", "area_percent_of_strongest": 2, "kinetic_energy_and_motion": "B 60%, O 39%; bends BO₃ groups"}, {"frequency_cm-1": 991, "symmetry": "A″", "area_percent_of_strongest": 1, "kinetic_energy_and_motion": "O 98%; stretches B–O symmetrically"}, {"frequency_cm-1": 993, "symmetry": "A′", "area_percent_of_strongest": 8, "kinetic_energy_and_motion": "O 99%; stretches B–O symmetrically"}, {"frequency_cm-1": 1183, "symmetry": "A′", "area_percent_of_strongest": 5, "kinetic_energy_and_motion": "B 73%, O 26%; stretches B–O antisymmetrically"}, {"frequency_cm-1": 1195, "symmetry": "A″", "area_percent_of_strongest": 5, "kinetic_energy_and_motion": "B 74%, O 26%; stretches B–O antisymmetrically"}, {"frequency_cm-1": 1244, "symmetry": "A″", "area_percent_of_strongest": 5, "kinetic_energy_and_motion": "B 73%, O 27%; stretches B–O antisymmetrically"}, {"frequency_cm-1": 1250, "symmetry": "A′", "area_percent_of_strongest": 2, "kinetic_energy_and_motion": "B 74%, O 26%; stretches B–O antisymmetrically"}], "optical_modes_by_where_symmetry_allows_them": {"Raman and infrared": "13A′ + 14A″"}, "mean_electronic_permittivity": 3.58}, "ground_state": {"method": "r²SCAN+rVV10", "program": "dft", "energy_above_hull_meV_per_atom": 93, "magnetic_order": "none"}, "notes_on_the_results": {"notes": ["In the vibration at 354 cm⁻¹, with the largest move of an atom taken as 0.1 Å, the first-order changes of length include +0.01 to +0.02 Å for B–O (1.37 to 1.39 Å long) and +0.04 to +0.07 Å for Sb–O (1.99 to 2.00 Å long).", "For the three strongest lines, the sites with at least 15% of the kinetic energy are: O2 (36%), Sb (22%), O1 (18%) and B (17%) in the A′ line at 354 cm⁻¹; O1 (32%), Sb (22%), O2 (21%) and O3 (19%) in the A′ line at 316 cm⁻¹; O2 (29%), O3 (23%), O1 (22%) and Sb (22%) in the A″ line at 315 cm⁻¹. An element's sites are numbered in the structure's order.", "Polar modes are given at their transverse frequencies, with only the Raman area that is scattered within about 15 cm⁻¹ of those. Their longitudinal and oblique waves scatter at other frequencies, up to 1413 cm⁻¹, and are left out of the lines, the total and the shares.", "The remaining notes are on the crystal's structure and ground state.", "Another structure of this formula, one built by analogy with a form of BiBO₃, in space group P2_1/c, lies 59 meV per atom below the crystal."]}, "run_times": {"this_property": ["r²SCAN+rVV10 finite-difference Γ-point phonons with their ground state (10 atoms, 75 k-points): 33 s on 16 vCPUs (AMD EPYC).", "r²SCAN DFPT permittivity and Born charges with their ground state (10 atoms, 75 k-points, further k-points of its own for the field's response): 9 s on 16 vCPUs (AMD EPYC).", "r²SCAN DFPT Raman tensors and χ⁽²⁾ with their ground state (10 atoms, 48 k-points, further k-points of its own for the field's response): 50 s on 16 vCPUs (Intel Xeon).", "Together these used 25 vCPU-minutes."]}}